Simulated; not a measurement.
{"formula": "Mg3Rh2In", "space_group": "Cmmm", "property": "orbital make-up of the electronic states", "method": {"name": "r²SCAN, with Löwdin's projections of the states", "program": "our DFT code", "known_error": "In our tests on 61 crystals, our DFT code and VASP agreed within 0.05 eV on a centre and 1 point on a share nine times in ten, but another choice of orbitals often changes a share by 10 to 60% of itself, and typically moves a centre by 0.1 eV, or by 0.3 for an early metal's d and 0.7 for a metal's p."}, "notes": ["Our DFT code projects the states on free atoms' orbitals, made orthogonal by Löwdin's method, and our own script averages over energy, so counts and shares are approximate.", "A shell's centre is the mean energy of the middle 80% of its filled states, over all its element's atoms, and its marks are the means around their 10% and 90% points. Its count includes its share of the bonds, so a formally empty shell has one too.", "Energies are from the Fermi level, and states are counted down to −12 eV, or −17 for In 5s and In 5p. A shell may have gaps between its marks, so its centre is a mean and needn't be a level. Weight in a distant band can pull a mark far out, and the centre too.", "Densities of states are of both spins, and are converged to about 5%, except beside narrow peaks and in dips. Those at the Fermi level are averaged over about 0.1 eV, so beside a steep edge they take in its tail.", "The rest of the states lies in shells that aren't named, such as most elements' outer s, or in no orbital, as between the atoms. Most metals' empty p shells aren't projected on, so their neighbours' counts and shares take in part of that weight.", "These states are calculated without spin–orbit coupling, which would split In 5p."], "values": {"filled_shells": {"Rh 4d": {"electrons_per_atom": 8.8, "centre_eV": -2.12, "lower_mark_eV": -3.5, "upper_mark_eV": -1.0}, "In 5s": {"electrons_per_atom": 1.3, "centre_eV": -6.54, "lower_mark_eV": -8.6, "upper_mark_eV": -3.0}, "In 5p": {"electrons_per_atom": 2.9, "centre_eV": -3.23, "lower_mark_eV": -6.3, "upper_mark_eV": -0.6}}, "states_at_the_fermi_level_per_eV_per_atom": 0.4, "mean_states_per_eV_per_atom_in_ranges_from_the_fermi_level": {"−1.5 to 0 eV": 0.66, "−0.3 to 0 eV": 0.37, "0 to 0.3 eV": 0.39, "0 to 1.5 eV": 0.34}, "shares_at_the_fermi_level_percent": {"Rh 4d": 53, "In 5p": 20, "In 5s": 2, "the rest": 26}, "states_at_the_fermi_level_per_eV_per_atom_of_its_element": {"Rh 4d": 0.63, "In 5s": 0.037, "In 5p": 0.48}}, "structure": {"cell": {"a": 4.535, "b": 13.76, "c": 3.262}, "sites": [["Mg", "2a", 0, 0, 0], ["Mg", "4j", 0, 0.1844, 0.5], ["Rh", "4i", 0, 0.3439, 0], ["In", "2c", 0.5, 0, 0.5]], "relaxed_in": "r²SCAN", "starting_structure": "a calculated one from the Alexandria database"}, "ground_state": {"method": "r²SCAN", "program": "our DFT code", "energy_above_hull_meV_per_atom": 86, "magnetic_order": "none"}, "notes_on_the_results": {"notes": ["Within 1.5 eV of the Fermi level the density of states, per eV and atom and averaged over about 0.1 eV, is highest (1.56) at −1.30 eV. Within 1.5 eV of the Fermi level it is lowest (0.23) at +1.25 eV."]}, "run_times": {"this_property": ["Our DFT code, r²SCAN single point with density of states (6 atoms, 704 k-points, 4,500-point k-mesh for the density of states): 18 s on 16 vCPUs (Intel Xeon)."]}}